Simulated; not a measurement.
{"formula": "AgCu2F6", "space_group": "C2/m", "property": "a calculation that gave no result", "of": {"calculation": "magnetocrystalline anisotropy", "settings": {"functional": "r2SCAN", "self-consistent": false}}, "method": {"name": "magnetocrystalline anisotropy, for the crystal as relaxed in r²SCAN+U (U = 3 eV on Cu)", "program": "dft"}, "notes": ["The remaining notes are on the crystal's structure and ground state.", "r²SCAN+U can choose the wrong magnetic order, or give one to a crystal that really has none.", "Where Cu is beyond divalent, the gap and the moments can be false: r²SCAN with a U gave both to LaCuO₃, whose films are paramagnetic metals (Wang et al., arXiv:2504.07369, 2025).", "With a U, an order of the d orbitals can distort a crystal far more than it really does."], "caution": "The crystal's structure or ground state is in some doubt; see the notes after the results.", "structure": {"cell": {"a": 5.717, "b": 8.528, "c": 4.704, "beta": 90.84}, "sites": [["Ag", "2a", 0, 0, 0], ["Cu", "4h", 0, 0.3312, 0.5], ["F", "4i", 0.3774, 0, 0.7222], ["F", "8j", 0.1446, 0.1755, 0.2693]], "relaxed_in": "r²SCAN+U (U = 3 eV on Cu)", "starting_structure": "a calculated one from the Alexandria database"}, "ground_state": {"method": "r²SCAN+U", "program": "dft", "energy_above_hull_meV_per_atom": 21, "magnetic_order": "antiferromagnetic"}, "notes_on_the_results": {"notes": ["The anisotropy is not settled, since second variation couldn't be solved, and self-consistent runs alone aren't made for an order of so low a symmetry. The finest k-mesh has 84 points, with a smearing of 0.05 eV.", "The remaining notes are on the crystal's structure and ground state.", "The crystal's relaxation began in space group P-31m with 9 atoms in the primitive cell, and didn't keep that symmetry.", "The crystal has moments on Ag, which has no U, and in our tests on such compounds the gap in r²SCAN+U was typically a third of HSE06's."]}, "run_times": {"this_calculation": ["r²SCAN single point with force-theorem magnetic anisotropy, stopped by an error (18 atoms, 40 k-points, spin-polarised): 31 s on 16 vCPUs (AMD EPYC).", "r²SCAN single point (18 atoms, 40 k-points, spin-polarised): 34 s on 4 vCPUs (AMD EPYC).", "r²SCAN single point (18 atoms, 84 k-points, spin-polarised): 19 s on 16 vCPUs (AMD EPYC).", "pymatgen, Ewald sums of magnetic dipoles: 1 s on 4 vCPUs (Intel Xeon).", "Together these used 16 vCPU-minutes."]}}